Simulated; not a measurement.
{"material": "amorphous Mg₀.₈B₀.₂O₀.₈N₀.₂ on Ge", "family": "amorphous insulators on silicon, germanium and other cubic channels", "design": {"channel": "Ge", "host": "Mg", "guest": "B", "share": 0.2, "nitrogen": 0.2}, "what": "one cell of amorphous Mg₀.₈B₀.₂O₀.₈N₀.₂", "formula": "Mg56B14N14O56", "method": "Quenched from the melt with the learned potential PET-MAD, which also gave the vibrations, and relaxed with its cell in r²SCAN (our DFT code). The gap with vibrations is from one snapshot, so its difference from the gap at rest is noisy. A gap is at Γ. It passes over one filled level for every 20 anions, and up to as many empty ones that are spread over fewer than ten atoms. The optical permittivity is from r²SCAN in VASP.", "check_against_measurements": {"summary": "This method failed its check, against internal photoemission from one group on 12 channels and photoemission from seven groups on silicon. Between channels, a change in the insulator's conduction edge over the channel's valence edge was 0.68 eV off (root mean square), where 0.5 was allowed and predicting no change gives 0.70. A change of insulator was 0.69 eV off for electrons, against 0.64, and 0.87 for holes, against 0.92. Without silica, both were about twice as far off as predicting no change. Against internal photoemission, the conduction edges of insulators other than silica lay 0.5 eV too low on silicon, on average, and 0.5 eV too high on germanium. Barriers for holes were 0.7 eV too high on average, and Al₂O₃'s and HfO₂'s on silicon 0.9 to 2.3 eV too high. Nine of the alloy channels weren't compared, SiGe among them. The channel's gap, which the barrier for electrons subtracts, is unchecked, as are the density, the permittivity and the bonds.", "properties": {}}, "caveats": ["By our own rule, a cell is partly crystallised if its cations' strongest Bragg peak is over half a perfect crystal's. Glassy ones have 0.15 to 0.4 of it, and some lie between.", "The hybrid's gaps of these glasses can miss those of real films by about 2 eV either way. Silica's is 9.9 eV against a measured 8.9 (Afanas'ev and Stesmans, 2000)."], "quench_ps": 14.7, "partly_crystallised": false, "density_g_cm3": 2.617, "optical_permittivity_zz": 2.989, "gap_ev": {"r2scan": 2.842, "hse06": 3.692, "dielectric_dependent_pbe0": 5.124, "dielectric_dependent_pbe0_with_vibrations": 4.855}, "cations": {"B": {"anions_around": 2.786, "median_bond_angstrom": 1.398}, "Mg": {"anions_around": 4.339, "median_bond_angstrom": 2.024}}, "largest_force_left_ev_angstrom": 0.066, "structure_from_learned_potential": {"lattice_angstrom": [[11.836, 0.0, 0.0], [0.0, 11.836, 0.0], [0.0, 0.0, 11.836]], "sites_fractional": [["Mg", 0.2018, 0.2653, 0.6179], ["O", 0.801, 0.1976, 0.9408], ["O", 0.9582, 0.3949, 0.8532], ["B", 0.8888, 0.1237, 0.1861], ["O", 0.7618, 0.1468, 0.3932], ["Mg", 0.8445, 0.7255, 0.2417], ["B", 0.7127, 0.7138, 0.4455], ["O", 0.5748, 0.0351, 0.33], ["O", 0.2277, 0.6145, 0.232], ["B", 0.8755, 0.1684, 0.385], ["O", 0.8232, 0.9261, 0.9306], ["O", 0.0827, 0.5872, 0.7459], ["O", 0.3994, 0.8824, 0.2685], ["Mg", 0.3704, 0.5138, 0.1836], ["O", 0.7206, 0.5492, 0.7784], ["O", 0.9306, 0.0918, 0.7584], ["Mg", 0.6588, 0.3709, 0.0823], ["Mg", 0.2289, 0.0199, 0.4931], ["Mg", 0.6471, 0.8337, 0.6021], ["Mg", 0.5252, 0.5718, 0.0051], ["O", 0.789, 0.6562, 0.3824], ["O", 0.2138, 0.8053, 0.0827], ["B", 0.9812, 0.5265, 0.2782], ["Mg", 0.0115, 0.0991, 0.6136], ["O", 0.9206, 0.7794, 0.7655], ["O", 0.3443, 0.5005, 0.4363], ["O", 0.6046, 0.2245, 0.122], ["O", 0.6988, 0.6829, 0.5601], ["Mg", 0.3861, 0.6429, 0.8186], ["B", 0.0605, 0.1786, 0.0899], ["N", 0.9864, 0.9407, 0.5446], ["Mg", 0.8586, 0.9346, 0.736], ["B", 0.1936, 0.7416, 0.9843], ["Mg", 0.0858, 0.6958, 0.1594], ["Mg", 0.6959, 0.2131, 0.8135], ["Mg", 0.6832, 0.1092, 0.0384], ["N", 0.1154, 0.7579, 0.5386], ["O", 0.529, 0.5444, 0.3717], ["N", 0.326, 0.9096, 0.5812], ["Mg", 0.096, 0.9431, 0.1149], ["Mg", 0.587, 0.7764, 0.0845], ["N", 0.9347, 0.1797, 0.2804], ["B", 0.4275, 0.5832, 0.4229], ["O", 0.0449, 0.2943, 0.0836], ["O", 0.928, 0.1906, 0.4875], ["Mg", 0.5737, 0.3967, 0.44], ["B", 0.5697, 0.7516, 0.8019], ["Mg", 0.5438, 0.6186, 0.5835], ["O", 0.3295, 0.113, 0.4057], ["N", 0.5418, 0.4504, 0.6173], ["Mg", 0.3903, 0.8557, 0.9362], ["O", 0.7746, 0.2934, 0.6933], ["O", 0.7867, 0.0761, 0.1718], ["Mg", 0.2855, 0.7458, 0.5559], ["Mg", 0.4923, 0.129, 0.4364], ["Mg", 0.9237, 0.2593, 0.755], ["Mg", 0.4942, 0.284, 0.6547], ["N", 0.9488, 0.8419, 0.1628], ["O", 0.334, 0.3285, 0.6874], ["O", 0.5031, 0.7105, 0.715], ["Mg", 0.0677, 0.7453, 0.7039], ["N", 0.9529, 0.5917, 0.1929], ["Mg", 0.7992, 0.9204, 0.1031], ["Mg", 0.6585, 0.9126, 0.9007], ["Mg", 0.3195, 0.2748, 0.3649], ["Mg", 0.4713, 0.1194, 0.8347], ["B", 0.1932, 0.5498, 0.7656], ["Mg", 0.4487, 0.2718, 0.1727], ["O", 0.9621, 0.1118, 0.0893], ["O", 0.6294, 0.0579, 0.8176], ["N", 0.0568, 0.9509, 0.9456], ["Mg", 0.4759, 0.8424, 0.4126], ["Mg", 0.9438, 0.3398, 0.2205], ["Mg", 0.2204, 0.3085, 0.0852], ["Mg", 0.7501, 0.2389, 0.5351], ["Mg", 0.647, 0.1757, 0.2751], ["O", 0.8557, 0.5951, 0.9299], ["Mg", 0.9904, 0.4589, 0.6943], ["Mg", 0.8507, 0.515, 0.4499], ["N", 0.7703, 0.9572, 0.5825], ["O", 0.6703, 0.8055, 0.7667], ["O", 0.8759, 0.5352, 0.6108], ["B", 0.0537, 0.8484, 0.5343], ["N", 0.2963, 0.365, 0.2201], ["O", 0.8538, 0.9166, 0.3943], ["N", 0.5309, 0.7499, 0.9165], ["O", 0.7397, 0.3936, 0.4673], ["O", 0.5913, 0.1873, 0.5609], ["O", 0.2792, 0.5886, 0.6952], ["Mg", 0.2715, 0.0049, 0.7233], ["N", 0.4228, 0.6896, 0.4749], ["O", 0.4617, 0.6688, 0.1411], ["Mg", 0.8953, 0.3251, 0.9871], ["O", 0.7086, 0.6725, 0.1487], ["Mg", 0.0359, 0.32, 0.4724], ["Mg", 0.358, 0.467, 0.5998], ["O", 0.0392, 0.3118, 0.6415], ["Mg", 0.3078, 0.1076, 0.0136], ["Mg", 0.57, 0.4473, 0.7967], ["O", 0.2758, 0.7362, 0.9048], ["O", 0.1603, 0.1283, 0.0885], ["Mg", 0.9164, 0.0638, 0.9226], ["O", 0.204, 0.4815, 0.8564], ["O", 0.8216, 0.3906, 0.1198], ["O", 0.5315, 0.4599, 0.1357], ["O", 0.6833, 0.4932, 0.9624], ["B", 0.4252, 0.9671, 0.6041], ["Mg", 0.0329, 0.5398, 0.9048], ["O", 0.3517, 0.0088, 0.888], ["B", 0.866, 0.9372, 0.5102], ["O", 0.1531, 0.8861, 0.7622], ["N", 0.6225, 0.9414, 0.0694], ["O", 0.1748, 0.1042, 0.6247], ["O", 0.1971, 0.3319, 0.4617], ["B", 0.1073, 0.9224, 0.8534], ["O", 0.5308, 0.9411, 0.5533], ["O", 0.0888, 0.6864, 0.979], ["O", 0.1473, 0.9646, 0.2807], ["B", 0.7576, 0.5463, 0.8879], ["Mg", 0.8131, 0.6681, 0.6973], ["Mg", 0.3265, 0.7492, 0.2071], ["O", 0.5421, 0.2772, 0.8151], ["Mg", 0.9425, 0.8033, 0.9413], ["O", 0.6488, 0.8036, 0.4098], ["O", 0.4327, 0.0621, 0.6773], ["Mg", 0.208, 0.4698, 0.3401], ["O", 0.3219, 0.2611, 0.9653], ["Mg", 0.5877, 0.5909, 0.2304], ["Mg", 0.2994, 0.0222, 0.2677], ["Mg", 0.341, 0.3746, 0.8525], ["Mg", 0.7308, 0.4447, 0.6316], ["Mg", 0.7015, 0.9741, 0.4064], ["Mg", 0.6204, 0.0522, 0.6483], ["O", 0.4442, 0.5048, 0.8818], ["N", 0.997, 0.4474, 0.357], ["O", 0.3902, 0.1007, 0.1534], ["Mg", 0.9968, 0.9203, 0.3165], ["Mg", 0.815, 0.5558, 0.0894], ["O", 0.5082, 0.2711, 0.3452], ["Mg", 0.5081, 0.9887, 0.1883]]}, "structure_after_r2scan": {"lattice_angstrom": [[11.867, 0.058, -0.065], [0.058, 11.659, 0.119], [-0.065, 0.119, 11.945]], "sites_fractional": [["Mg", 0.1981, 0.2614, 0.6191], ["O", 0.7847, 0.1833, 0.9345], ["O", 0.9526, 0.3859, 0.8549], ["B", 0.8891, 0.1247, 0.1746], ["O", 0.764, 0.156, 0.3855], ["Mg", 0.8592, 0.753, 0.2685], ["B", 0.6988, 0.7125, 0.4449], ["O", 0.5782, 0.0459, 0.3167], ["O", 0.2087, 0.6535, 0.243], ["B", 0.8784, 0.1651, 0.3785], ["O", 0.8229, 0.9167, 0.9412], ["O", 0.0871, 0.5732, 0.7772], ["O", 0.3922, 0.8874, 0.2784], ["Mg", 0.4905, 0.4314, 0.2477], ["O", 0.7204, 0.5501, 0.7833], ["O", 0.9269, 0.0881, 0.7494], ["Mg", 0.6704, 0.3753, 0.0826], ["Mg", 0.23, 0.0413, 0.477], ["Mg", 0.6344, 0.8336, 0.6228], ["Mg", 0.4977, 0.5832, 0.0324], ["O", 0.7783, 0.6551, 0.386], ["O", 0.223, 0.8221, 0.0676], ["B", 0.9697, 0.5281, 0.2831], ["Mg", 0.0104, 0.0968, 0.6056], ["O", 0.9234, 0.774, 0.7646], ["O", 0.3504, 0.4837, 0.4303], ["O", 0.5909, 0.2382, 0.1161], ["O", 0.6843, 0.6896, 0.5594], ["Mg", 0.3916, 0.6325, 0.8274], ["B", 0.0692, 0.184, 0.0918], ["N", 0.9725, 0.9303, 0.5524], ["Mg", 0.8749, 0.9315, 0.7108], ["B", 0.1916, 0.7401, 0.9867], ["Mg", 0.0728, 0.7148, 0.17], ["Mg", 0.6874, 0.2058, 0.807], ["Mg", 0.6732, 0.1141, 0.041], ["N", 0.1033, 0.7447, 0.545], ["O", 0.5281, 0.5466, 0.3663], ["N", 0.3277, 0.9144, 0.5572], ["Mg", 0.0896, 0.9427, 0.0887], ["Mg", 0.5915, 0.7867, 0.069], ["N", 0.9414, 0.1601, 0.2762], ["B", 0.4264, 0.5757, 0.4225], ["O", 0.0798, 0.2998, 0.1021], ["O", 0.931, 0.1894, 0.4805], ["Mg", 0.5813, 0.3993, 0.4631], ["B", 0.5661, 0.7448, 0.8106], ["Mg", 0.5325, 0.6197, 0.5934], ["O", 0.3427, 0.1314, 0.3928], ["N", 0.5361, 0.4498, 0.6283], ["Mg", 0.3779, 0.8485, 0.9451], ["O", 0.7705, 0.2877, 0.6918], ["O", 0.7858, 0.0789, 0.1616], ["Mg", 0.2668, 0.7613, 0.518], ["Mg", 0.5002, 0.1454, 0.4207], ["Mg", 0.9216, 0.2562, 0.7505], ["Mg", 0.4878, 0.2764, 0.6548], ["N", 0.9638, 0.8639, 0.1737], ["O", 0.3302, 0.3185, 0.6904], ["O", 0.4991, 0.7149, 0.7188], ["Mg", 0.0731, 0.728, 0.7108], ["N", 0.9448, 0.6067, 0.2054], ["Mg", 0.7932, 0.9084, 0.1053], ["Mg", 0.667, 0.9205, 0.8923], ["Mg", 0.3145, 0.2924, 0.3585], ["Mg", 0.4728, 0.0941, 0.8213], ["B", 0.1936, 0.5274, 0.809], ["Mg", 0.4205, 0.243, 0.1189], ["O", 0.9554, 0.1437, 0.0753], ["O", 0.6306, 0.0471, 0.7884], ["N", 0.0494, 0.9516, 0.9255], ["Mg", 0.4611, 0.8414, 0.4212], ["Mg", 0.9568, 0.3324, 0.218], ["Mg", 0.2307, 0.369, 0.0562], ["Mg", 0.7575, 0.2438, 0.5297], ["Mg", 0.6509, 0.1881, 0.2663], ["O", 0.8444, 0.5787, 0.9473], ["Mg", 0.9915, 0.4606, 0.7027], ["Mg", 0.853, 0.5193, 0.4586], ["N", 0.7608, 0.9468, 0.5708], ["O", 0.6706, 0.7931, 0.7798], ["O", 0.8766, 0.5432, 0.62], ["B", 0.0433, 0.8387, 0.5387], ["N", 0.3301, 0.3821, 0.2004], ["O", 0.8517, 0.9059, 0.3878], ["N", 0.5211, 0.7368, 0.92], ["O", 0.7422, 0.4032, 0.4811], ["O", 0.5919, 0.1987, 0.5511], ["O", 0.2807, 0.5464, 0.7364], ["Mg", 0.2704, 0.9941, 0.7082], ["N", 0.4104, 0.6785, 0.479], ["O", 0.4744, 0.6992, 0.1505], ["Mg", 0.8612, 0.3242, 0.9751], ["O", 0.729, 0.7319, 0.1552], ["Mg", 0.0371, 0.325, 0.4715], ["Mg", 0.3491, 0.4636, 0.6044], ["O", 0.0361, 0.3145, 0.6406], ["Mg", 0.2891, 0.0977, 0.0003], ["Mg", 0.5765, 0.4371, 0.8096], ["O", 0.2712, 0.7171, 0.9095], ["O", 0.1496, 0.1024, 0.0887], ["Mg", 0.9059, 0.0603, 0.9169], ["O", 0.1965, 0.4665, 0.9088], ["O", 0.8306, 0.3853, 0.1239], ["O", 0.6087, 0.5109, 0.1458], ["O", 0.7109, 0.4215, 0.9295], ["B", 0.4239, 0.9722, 0.5889], ["Mg", 0.0197, 0.5296, 0.927], ["O", 0.3432, 0.001, 0.8757], ["B", 0.8581, 0.9255, 0.5041], ["O", 0.157, 0.8748, 0.7565], ["N", 0.6076, 0.9541, 0.0515], ["O", 0.1708, 0.099, 0.6198], ["O", 0.1958, 0.3189, 0.4635], ["B", 0.1064, 0.9186, 0.8405], ["O", 0.5318, 0.9431, 0.5457], ["O", 0.0832, 0.6923, 0.9914], ["O", 0.1546, 0.9863, 0.3425], ["B", 0.7637, 0.5189, 0.8869], ["Mg", 0.8059, 0.6721, 0.7048], ["Mg", 0.3289, 0.7564, 0.204], ["O", 0.5281, 0.2625, 0.8159], ["Mg", 0.9413, 0.8004, 0.931], ["O", 0.6288, 0.7905, 0.3885], ["O", 0.4264, 0.0642, 0.6638], ["Mg", 0.2459, 0.5046, 0.2951], ["O", 0.3255, 0.2575, 0.977], ["Mg", 0.6051, 0.6537, 0.255], ["Mg", 0.2943, 0.0279, 0.2689], ["Mg", 0.3643, 0.355, 0.8516], ["Mg", 0.7327, 0.4471, 0.641], ["Mg", 0.6929, 0.9629, 0.3976], ["Mg", 0.6279, 0.0558, 0.6265], ["O", 0.4546, 0.4918, 0.903], ["N", 0.9792, 0.4409, 0.3563], ["O", 0.378, 0.083, 0.1376], ["Mg", 0.9992, 0.9639, 0.3124], ["Mg", 0.8015, 0.5691, 0.1146], ["O", 0.5329, 0.296, 0.3419], ["Mg", 0.5021, 0.9829, 0.1856]]}, "run_times": ["r²SCAN and HSE06 on the channel's crystal in our DFT code (8 atoms): 44 s on 16 vCPUs (Intel Xeon).", "melt, quench and vibrations of the glass with PET-MAD, 6 runs (140 atoms): 2,367 to 2,577 s each on 4 vCPUs (AMD EPYC).", "r²SCAN relaxation of the glass in our DFT code, 6 runs (140 atoms): 240 to 1,076 s each on 16 vCPUs (Intel Xeon).", "levels of the glass in our DFT code, once with HSE06 and twice with dielectric-dependent PBE0, 6 runs (140 atoms): 317 to 1,332 s each on 16 vCPUs (AMD EPYC, Intel Xeon).", "melt and quench of the insulator on the channel with PET-MAD, 10 runs (272 atoms): 751 to 1,370 s each on 16 vCPUs (AMD EPYC, Intel Xeon).", "r²SCAN relaxation of the stack in our DFT code, 10 runs (272 atoms): 506 to 1,845 s each on 16 vCPUs (AMD EPYC, Intel Xeon)."]}